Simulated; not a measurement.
{"formula": "Sr4Hf3ZrO12", "space_group": "P-1", "property": "electric field gradients and quadrupole couplings", "method": {"name": "r²SCAN", "program": "dft", "known_error": "In our tests on 74 crystals, 83 quadrupole couplings of various elements lay typically 10% from the measured ones, and within 25% four times in five, though small ones can be far off."}, "notes": ["The gradients are for atoms at rest. Vzz is the tensor's principal value of largest size. A coupling is the size of eQVzz/h, for the isotope's tabulated quadrupole moment Q (Stone, IAEA, INDC(NDS)-0833, 2021). A site's number counts its element's sites in the structure's order.", "Spin–orbit coupling is left out, which can move the gradients at and beside Hf. In our tests it moved some heavy elements' by next to nothing, and Bi's in Bi₂Se₃ by over half.", "The remaining notes are on the crystal's structure and ground state.", "The gap in r²SCAN is typically 20 to 30% too narrow, by our tests."], "caution": "Some of these results are doubtful; see the notes after them.", "values": {"sites": {"Sr1": {"Vzz_1e21_V_per_m2": -4.35, "asymmetry": 0.51, "isotope": "87Sr", "quadrupole_coupling_size_MHz": 32.1, "highest_NQR_line_MHz": 5.24}, "Sr2": {"Vzz_1e21_V_per_m2": -4.53, "asymmetry": 0.52, "isotope": "87Sr", "quadrupole_coupling_size_MHz": 33.4, "highest_NQR_line_MHz": 5.45}, "Hf1": {"Vzz_1e21_V_per_m2": 2.73, "asymmetry": 0.43, "isotope": "177Hf", "quadrupole_coupling_size_MHz": 222, "highest_NQR_line_MHz": 46.7}, "Hf2": {"Vzz_1e21_V_per_m2": -2.57, "asymmetry": 0.86, "isotope": "177Hf", "quadrupole_coupling_size_MHz": 209, "highest_NQR_line_MHz": 41.3}, "Hf3": {"Vzz_1e21_V_per_m2": 3.19, "asymmetry": 0.55, "isotope": "177Hf", "quadrupole_coupling_size_MHz": 260, "highest_NQR_line_MHz": 53.9}, "Zr": {"Vzz_1e21_V_per_m2": 1.05, "asymmetry": 0.42, "isotope": "91Zr", "quadrupole_coupling_size_MHz": 4.46, "highest_NQR_line_MHz": 1.3}, "O1": {"Vzz_1e21_V_per_m2": 0.56, "asymmetry": 0.72, "Vzz_axis": "at 87° to its shortest bond (to Hf)", "isotope": "17O", "quadrupole_coupling_size_MHz": 0.346, "highest_NQR_line_MHz": 0.096}, "O2": {"Vzz_1e21_V_per_m2": 1.05, "asymmetry": 0.24, "Vzz_axis": "at 84° to its shortest bond (to Hf)", "isotope": "17O", "quadrupole_coupling_size_MHz": 0.65, "highest_NQR_line_MHz": 0.193}, "O3": {"Vzz_1e21_V_per_m2": 0.78, "asymmetry": 0.41, "Vzz_axis": "at 81° to its shortest bond (to Hf)", "isotope": "17O", "quadrupole_coupling_size_MHz": 0.481, "highest_NQR_line_MHz": 0.14}, "O4": {"Vzz_1e21_V_per_m2": 0.78, "asymmetry": 0.49, "Vzz_axis": "at 82° to its shortest bond (to Hf)", "isotope": "17O", "quadrupole_coupling_size_MHz": 0.486, "highest_NQR_line_MHz": 0.14}, "O5": {"Vzz_1e21_V_per_m2": 1.06, "asymmetry": 0.33, "Vzz_axis": "at 85° to its shortest bond (to Hf)", "isotope": "17O", "quadrupole_coupling_size_MHz": 0.656, "highest_NQR_line_MHz": 0.193}, "O6": {"Vzz_1e21_V_per_m2": 0.81, "asymmetry": 0.45, "Vzz_axis": "at 87° to its shortest bond (to Hf)", "isotope": "17O", "quadrupole_coupling_size_MHz": 0.501, "highest_NQR_line_MHz": 0.145}}}, "structure": {"cell": {"a": 5.775, "b": 5.808, "c": 8.176, "alpha": 89.99, "beta": 89.99, "gamma": 90}, "sites": [["Sr", "2i", 0.0059, 0.4725, 0.2493], ["Sr", "2i", 0.4941, 0.9727, 0.2493], ["Hf", "1a", 0, 0, 0], ["Hf", "1b", 0, 0, 0.5], ["Hf", "1e", 0.5, 0.5, 0], ["Zr", "1h", 0.5, 0.5, 0.5], ["O", "2i", 0.0701, 0.9843, 0.7501], ["O", "2i", 0.2139, 0.716, 0.4629], ["O", "2i", 0.2184, 0.7185, 0.0368], ["O", "2i", 0.2816, 0.2184, 0.0371], ["O", "2i", 0.284, 0.2142, 0.4627], ["O", "2i", 0.4291, 0.4836, 0.7511]], "relaxed_in": "r²SCAN", "starting_structure": "a guess, made by putting other elements into another crystal's structure, and relaxing or resizing it with learned potentials"}, "ground_state": {"method": "r²SCAN", "program": "dft", "energy_above_hull_meV_per_atom": 0, "magnetic_order": "none"}, "notes_on_the_results": {"notes": ["By Löwdin's projections, O2's p orbital along the axis of Vzz holds 1.67 electrons, and the two across it 1.67 each on average; O5's p orbital along the axis of Vzz holds 1.67 electrons, and the two across it 1.67 each on average; O6's p orbital along the axis of Vzz holds 1.67 electrons, and the two across it 1.67 each on average. These counts move charge from anions to cations, so they compare only between sites with like neighbours, and to about 0.03 electron. In our tests an imbalance of under 0.2 electron followed the gradient poorly.", "Where the asymmetry is near 1, Vzz's sign and axis say little."]}, "run_times": {"this_property": ["r²SCAN single point with electric field gradients (20 atoms, 150 k-points): 19 s on 16 vCPUs (AMD EPYC).", "r²SCAN single point (20 atoms, 150 k-points): 23 s on 16 vCPUs (AMD EPYC).", "Together these used 11 vCPU-minutes."]}}